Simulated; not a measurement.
{"formula": "NaNpMoO6", "space_group": "P-31c", "property": "magnetic ground state among collinear orders", "method": {"name": "r²SCAN", "program": "dft", "known_error": "On compounds of Ce, Yb and the actinides in our tests, it told rightly whether a magnet has a net moment or is an antiferromagnet in 29 of 41, and gave moments to 30 of 43 that have no magnetic order."}, "notes": ["The moments are spins alone, and a site's is that within a sphere whose radius is about 0.4 of its atom's shortest bond.", "The values with spin–orbit coupling rest on a further run, with no atom moved and the spins started along c. All the others leave it out. A small change in an actinide's spin doesn't show that the coupling matters little.", "The polarisation is averaged over about 0.1 eV.", "A partly filled 5f shell has several states in r²SCAN, and a calculation can end in one that is up to 0.1 eV per atom above the lowest, with another gap and another ranking of the magnetic orders.", "The moments on neptunium are the spins alone, without the orbital moment, which opposes the spin and is usually as large or larger. The real moments on neptunium, and their order, may be quite different, or they may vanish.", "Without a U, r²SCAN can turn an insulating oxide or halide with moments into a metal.", "r²SCAN can give a metal moments that are too large, or that the real one lacks, and can choose the wrong order."], "caution": "Some of these results are doubtful; see the notes after them.", "values": {"magnetic_order": "ferromagnetic", "kind_of_order_is_decided_in_this_method": false, "net_moment_μB_per_formula_unit": 2.0, "magnetisation_T": 0.19, "site_moments_μB": {"Np": 1.49, "Mo": 0.3, "O": -0.06}, "spin_polarisation_at_fermi_level_percent": 100, "whole_band_gap_of_the_insulating_spin_eV": 2.88, "with_spin_orbit": {"sizes_of_spin_moments_μB": {"Np": 1.33, "Mo": 0.29}, "net_spin_moment_μB_per_formula_unit": 1.87}, "without_it_on_the_same_k_points": {"sizes_of_spin_moments_μB": {"Np": 1.49, "Mo": 0.3}, "net_spin_moment_μB_per_formula_unit": 2.0}, "list_of_orders": [{"order": "parallel spins", "energy_meV_per_magnetic_atom": 0}, {"order": "spins opposed in none of the Np–Np pairs at 5.45 Å and half at 5.82 Å", "energy_meV_per_magnetic_atom": 0.7}, {"order": "spins opposed in none of the Np–Np pairs at 5.45 Å and all at 5.82 Å", "energy_meV_per_magnetic_atom": 1.4}, {"order": "spins opposed in 2/3 of the Np–Np pairs at 5.45 Å and half at 5.82 Å", "energy_meV_per_magnetic_atom": 56}]}, "structure": {"cell": {"a": 5.45, "c": 9.789}, "sites": [["Na", "2b", 0, 0, 0], ["Np", "2c", "1/3", "2/3", 0.25], ["Mo", "2d", "2/3", "1/3", 0.25], ["O", "12i", 0.0194, 0.3811, 0.6429]], "relaxed_in": "r²SCAN", "starting_structure": "a calculated one from the Alexandria database"}, "ground_state": {"method": "r²SCAN", "program": "dft", "energy_above_hull_meV_per_atom": 151}, "notes_on_the_results": {"notes": ["By their coarse meshes of k-points, the list's energies can be several meV off.", "The magnetic order is undecided, since the lowest states are too close to rank with confidence. One of them has opposed spins and no net moment, and the values are for another.", "This is the lowest state found from seven collinear starts. The list's distances and energies, per Np, are from rougher runs with fewer k-points, on the structure relaxed from parallel spins. With the full k-points, and relaxed only where that promised a gain, the best other state lies 0.6 meV per Np higher. The list leaves out further states, from +57 up.", "It is a half-metal, with its gap in the minority spin. r²SCAN puts the filled 5f levels of neptunium too high and the empty ones too low, which can close a gap, and then makes its magnetic order and spin polarisation unreliable."]}}